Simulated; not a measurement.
{"formula": "MnN", "space_group": "Fm-3m", "property": "magnetocrystalline anisotropy and orbital moments", "method": {"name": "r²SCAN with spin–orbit coupling, in the projected form, by second variation, summed by tetrahedra", "program": "dft", "known_error": "On 20 ferromagnetic metals in our tests, given their measured structures and orders, it had the measured easy direction for 16 and the anisotropy constant within a factor of two for 10, but another order can reverse its sign. r²SCAN has no unique form for spins that can tilt. On 60 random magnets with small cells, in the DFT code but with smearing, older PAW data and coarser k-meshes, the spin–orbit part in its multicollinear form, which we trust less, differed from the projected form's by a median of 21%, and had the other sign for 6. In the projected form, second variation came within 10% of self-consistent runs for 56 of the 58 of those that had both."}, "notes": ["The anisotropy is for 0 K, and includes the dipolar energy. We haven't tested the orbital moments against measurements.", "The remaining notes are on the crystal's structure and ground state.", "r²SCAN can give a metal moments that are too large, or that the real one lacks, and can choose the wrong order.", "r²SCAN's large moments on Mn made several metals' volumes over 5% too large in our tests."], "caution": "The crystal's structure or ground state is in some doubt; see the notes after the results.", "values": {"anisotropy_constant_MJ_per_m3": -1.06, "anisotropy_energy_meV_per_magnetic_atom": -0.12, "easy_plane_at_right_angles_to": "c", "direction_is_clear_of_the_k_point_error": true, "orbital_moments_μB": {"spins along c": {"Mn": -0.002, "N": 0.005}, "spins along a": {"Mn": -0.006, "N": -0.001}}}, "structure": {"cell": {"a": 4.188}, "sites": [["Mn", "4a", 0, 0, 0], ["N", "4b", 0.5, 0.5, 0.5]], "relaxed_in": "r²SCAN", "starting_structure": "a calculated one from the Materials Project"}, "ground_state": {"method": "r²SCAN", "program": "dft", "energy_above_hull_meV_per_atom": 0, "magnetic_order": "antiferromagnetic"}, "notes_on_the_results": {"notes": ["In the calculated order, spins are opposed in 2/3 of the Mn–Mn pairs at 2.96 Å and in none at 4.19 Å. The real crystal's pattern can be another.", "Spin–orbit coupling is added to the collinear state by second variation. In r²SCAN the spin moments within atomic spheres are Mn ±3.31, N ±0.03 μB.", "The spins lie in the plane at right angles to c. Along c they cost 0.122 meV per magnetic atom more, so K = −1.06 MJ/m³, to within about 0.02 from the k-points and how they are summed. The order has less symmetry than the crystal, and this is for the domain whose spins are reversed by the shortest step along [011] and kept by that along [110].", "In meV per magnetic atom, the energy along a less that along c is made of +0.006 from spin–orbit coupling in second variation with smearing, +0.002 from removing the smearing and −0.130 from the dipolar fields between the atoms (without a sample's shape). Half the change in each element's spin–orbit energy is Mn +0.003, N +0.003. That splits what two elements cause together equally between them, and would add up to the first part if second order were exact.", "Orbital moments are means over a site's atoms, projected on orthogonalised (Löwdin) atomic orbitals, in second variation, and positive where parallel to the atom's spin.", "The dipolar part is summed over the spin density of the run without spin–orbit coupling. It leaves out each atom's field on itself, taking an atom to be all the points that lie nearest to it. With touching spheres as the atoms, it would be −0.132 meV per magnetic atom, in place of −0.130.", "In its projected form, r²SCAN sees the spin density only along the direction that is being tested, so a tilt of the spins away from that direction has no exchange field.", "The finest k-mesh has 8,000 points. The directions' energies are summed on it by tetrahedra, which have no smearing but converge more slowly with the k-mesh. The density, the spin and orbital moments and the elements' shares have a Gaussian smearing of 0.1 eV. The PAW data and the cutoff, of 561 eV, are the defaults of the DFT code.", "The remaining notes are on the crystal's structure and ground state.", "In its magnetic order, a distortion strains the crystal by up to 1.0%, which is averaged out in the structure that is given."]}, "run_times": {"this_property": ["r²SCAN single point (4 atoms, 1,000 k-points, spin-polarised): 12 s on 4 vCPUs (Intel Xeon).", "NumPy and SciPy, dipolar sum over the spin density: 1 s on 4 vCPUs (Intel Xeon).", "r²SCAN single point with force-theorem magnetic anisotropy, continued from the converged state (4 atoms, 1,000 k-points, 8,000-point k-mesh for the non-self-consistent bands, spin-polarised): 57 s on 4 vCPUs (Intel Xeon).", "Together these used 4.7 vCPU-minutes."]}}